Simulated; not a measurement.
{"formula": "BaCu2O2", "space_group": "I4_1/amd", "property": "point defect", "of": {"defect": "O vacancy"}, "method": {"name": "DD-RSH-CAM supercell at one k-point, with the atoms held where r²SCAN left them after a search in PBEsol, and corrected for its size", "program": "VASP 6.6.1, with our DFT code for the band gap and the permittivities, and pydefect 0.10.1 for the correction", "known_error": "Seven anion vacancies' levels were 0.2 eV from measured ones on average."}, "notes": ["Charges from +2 to 0 were calculated, in a supercell of 50 atoms whose images lie 10.0 Å apart. There, at one mean-value k-point, away from Γ, VASP relaxed seven defect structures with PBEsol, and then, with r²SCAN, the best at each charge that the defect held. A relaxation stops, often at its first step in the second functional, once it is predicted to gain under 4 meV more in the first or 8 meV in the second, and that gain is counted. One that runs out of steps may have up to 50 meV left. The size correction (after Kumagai and Oba) uses a static permittivity of 11.0 to 16.5 by axis.", "The remaining notes are on the crystal's structure and ground state.", "r²SCAN puts Cu's and Ag's filled d levels too high, so such a compound's gap is typically 0.8 to 1.5 eV too narrow, and can close."], "caution": "Some of these results are doubtful; see the notes after them.", "structure": {"origin_choice": 2, "cell": {"a": 5.729, "c": 10.033}, "sites": [["Ba", "4a", 0, 0.75, 0.125], ["Cu", "8d", 0, 0, 0.5], ["O", "8e", 0, 0.25, 0.1372]], "relaxed_in": "r²SCAN", "starting_structure": "a measured one from the Crystallography Open Database"}, "values": {"host_band_gap_eV": 3.52, "stable_charges": [2, 1, 0], "further_charges_may_be_stable": true, "transition_levels": [{"charges": "+2/+1", "above_valence_band_eV": 0.16, "below_conduction_band_eV": 3.36}, {"charges": "+1/0", "above_valence_band_eV": 1.5, "below_conduction_band_eV": 2.02}]}, "ground_state": {"method": "r²SCAN", "program": "our DFT code", "energy_above_hull_meV_per_atom": 0, "magnetic_order": "none"}, "notes_on_the_results": {"notes": ["VASP then ran DD-RSH-CAM on three of the defect's structures and on the perfect cell, with the atoms held. Those are the states that were stable in r²SCAN or might become so, and the hybrid hasn't tested any other charge. The valence-band top is the perfect cell's highest level, moved by r²SCAN's step from its k-point to the true top, and the gap of 3.5 eV is DD-RSH-CAM's by our DFT code. DD-RSH-CAM's share of exact exchange falls from 100% at short range to 18% at long range, which is the inverse of the crystal's electronic permittivity, and is half way between at 0.4 Å. In our tests DD-RSH-CAM gives Cu₂O its measured gap, but makes those of CuCl, CuBr and CuI 0.5 to 0.8 eV too wide.", "As the Fermi level rises through the gap, the defect's charge goes from +2 to +1, then 0. (+2/+1) lies 0.16 eV above the valence-band top and 3.36 eV below the conduction-band bottom. (+1/0) lies 1.50 eV above the valence-band top and 2.02 eV below the conduction-band bottom. No negative state was found to be stable in the gap.", "Counting from the valence-band top, the study from r²SCAN's energies, in HSE06's gap of 2.6 eV, has (+1/0) at 0.90 eV. That puts (+1/0) 1.69 eV below HSE06's conduction-band bottom.", "At a charge of +2, its 2 nearest Cu (at first 1.83 Å away) move about 0.5 Å outwards. At a charge of +1, with one unpaired electron and 50% of the atoms' spin on one Cu, its 2 nearest Cu (at first 1.83 Å away) move about 0.25 Å outwards. At a charge of 0, its 2 nearest Cu (at first 1.83 Å away) move about 0.05 Å outwards.", "At a charge of +2, DD-RSH-CAM leaves a force of 0.8 eV/Å, net of any in the perfect cell, on an atom, so that state might gain up to some tenths of an eV by relaxing.", "No run was made at a negative charge, since the search stops where PBEsol shows no level of the defect's own for more electrons, so such a state isn't ruled out. That near the valence-band top, and at so high a charge, (+2/+1) may not lie in the gap at all, given the error of the correction for the cell's size."]}, "run_times": {"this_property": ["Our DFT code, r²SCAN DFPT permittivity and Born charges with their ground state (10 atoms, 5×5×5 k-mesh, 5×5×5 k-mesh for the density and further k-points of its own for the field's response): 15 s on 16 vCPUs (AMD EPYC).", "Our DFT code, RPA@r²SCAN dielectric matrix at one q-point with its ground state (10 atoms, 4 k-points, 687 empty bands, 150 eV screening cutoff): 11 s on 16 vCPUs (AMD EPYC).", "Our DFT code, DD-RSH-CAM single point (10 atoms, 75 k-points): 30 s on 16 vCPUs (AMD EPYC).", "Our DFT code, r²SCAN single point (10 atoms, 75 k-points): 9 s on 4 vCPUs (Intel Xeon Platinum 8259CL).", "Our DFT code, HSE06 single point (10 atoms, 75 k-points): 19 s on 16 vCPUs (AMD EPYC).", "Our DFT code, r²SCAN single point with band energies (10 atoms, 5×5×5 k-mesh, bands at 4 k-points): 8 s on 4 vCPUs (AMD EPYC).", "Our DFT code, r²SCAN DFPT Γ-point phonons, permittivity and Born charges with their ground state (10 atoms, 5×5×5 k-mesh, 5×5×5 k-mesh for the density and further k-points of its own for the field's response): 31 s on 16 vCPUs (AMD EPYC).", "pydefect, finite-size charge corrections, 8 runs: 2 s each on 4 vCPUs (AMD EPYC), summing to 16 s.", "Its runs, timed or not, include those on the perfect crystal, and the semilocal search for the defect's structures."]}}